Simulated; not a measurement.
{"formula": "Sb2Te3", "space_group": "C2/m", "property": "point defect", "of": {"defect": "F on Te's site", "site": ["Te", "4i", 0.3638, 0, 0.5035]}, "method": {"name": "r²SCAN+rVV10 supercell at one k-point, searched from several starting structures in PBEsol, corrected for its size, and set against HSE06's band edges", "program": "VASP 6.6.1, with our DFT code for the band edges and the permittivity, and pydefect 0.10.1 for the correction", "known_error": "Twenty donors' levels were 0.15 eV from measured ones on average, but the seven deeper than 0.1 eV were 0.4 off and the worst 1.4; formation energies were 0.5 eV off for Schottky and Frenkel pairs, nearly all in halides, and a like calculation of neutral oxygen vacancies was 0.8 eV off."}, "notes": ["Only the nearest neighbours are listed, so longer bonds may be left out.", "The remaining notes are on the crystal's structure and ground state.", "Without spin–orbit coupling, a narrow gap in r²SCAN+rVV10 of a compound of Sb, Te, Hg or Tl can be too wide as well as too narrow.", "With spin–orbit coupling a gap in r²SCAN+rVV10 is usually too narrow, so it needn't be nearer the real one than the gap without."], "caution": "Some of these results are doubtful; see the notes after them.", "values": {"stable_charges": null, "transition_levels": null, "formation_energy_with_fermi_level_at_valence_band_top_eV": null, "formation_energy_with_fermi_level_in_mid_gap_eV": null}, "structure": {"cell": {"a": 15.457, "b": 4.247, "c": 10.175, "beta": 95.4}, "sites": [["Sb", "4i", 0.0185, 0, 0.2855], ["Sb", "4i", 0.2352, 0, 0.6837], ["Te", "4i", 0.1698, 0, 0.1454], ["Te", "4i", 0.3638, 0, 0.5035], ["Te", "4i", 0.427, 0, 0.1381]], "relaxed_in": "r²SCAN+rVV10", "starting_structure": "a calculated one from the Materials Project"}, "ground_state": {"method": "r²SCAN+rVV10", "program": "our DFT code", "energy_above_hull_meV_per_atom": 35, "magnetic_order": "none"}, "notes_on_the_results": {"notes": ["Charges from +1 to −1 were calculated, in a supercell of 50 atoms whose images lie 10.2 Å apart. There, at one mean-value k-point, away from Γ, VASP relaxed eleven defect structures with PBEsol, and then, with r²SCAN+rVV10, the best at each charge that the defect held. A relaxation stops, often at its first step in the second functional, once it is predicted to gain under 4 meV more in the first or 8 meV in the second, and that gain is counted. One that runs out of steps may have up to 50 meV left. The size correction (after Kumagai and Oba) uses a static permittivity of 17 to 183 by axis, from our DFT code's perturbation theory with r²SCAN. That functional gives this crystal a direct gap of only 0.43 eV, so the permittivity is a rough one, from a coarse k-mesh that avoids the points of high symmetry. Of three sites it is on the one that is lowest at a charge of +1, by 0.02 and 0.24 eV in PBEsol. Its other charges were started only there, and on another site its levels may differ.", "The band edges are HSE06's, by our DFT code, 0.5 eV apart. Aligned by the mean electrostatic potential, HSE06's valence-band top lies 0.12 eV below r²SCAN+rVV10's, and its conduction-band bottom 0.09 eV above r²SCAN+rVV10's, whose gap is 0.30 eV with the supercell's settings. These values leave out spin–orbit coupling, which narrows the ground state's gap by 0.11 eV. Unless it is said below, a deep level stays put while those edges move, so its depth changes by that edge's shift.", "The defect's levels aren't settled, since at a charge of −1 the whole cell rearranged. Started from the same rearrangement, the perfect supercell gains nothing that matters in PBEsol, so the rearrangement is the defect's own, and reaches too far for this cell.", "The study goes on without counting those runs of the defect, so none of the numbers below is settled. As the Fermi level rises through the gap, the defect's charge goes from +1 to −1. (+1/−1) lies 0.48 eV above the valence-band top and 0.04 eV below the conduction-band bottom. It takes more than one electron at once, but there the charge 0 lies 0.04 eV higher by a hydrogen-like estimate, so near that a negative U isn't shown.", "At a charge of +1, it has 1 Sb at 1.97 Å, where Te had 5 Sb at 2.83 to 3.42 Å (of which 4 Sb are now 3.41 to 3.70 Å away), and lies 0.8 Å off the site. At a charge of −1, it has 3 Sb at 2.27 to 2.67 Å, where Te had 5 Sb at 2.83 to 3.42 Å (of which 2 Sb are now 4.50 to 4.57 Å away), and lies 1.2 Å off the site, and one Sb atom has moved 1.3 Å towards the defect's site.", "Formation energy, not settled: 0.66 eV with the Fermi level in mid-gap (0.40 eV at the valence-band top and 0.85 eV at the conduction-band bottom), under the conditions of growth that favour the defect most, with chemical potentials, counted from the elements at 0 K, of −3.27 eV for F and 0.00 eV for Te, in equilibrium with solid Sb₈Te₉ and solid SbF₃ from the Materials Project. These energies put the crystal 5 meV per atom above its competing phases of other formulas, which is within the functional's error, so it is taken as level with them, which narrows the chemical potentials' range or fixes them.", "At a charge of −1 at least one starting structure didn't settle, or rearranged the whole cell, and is left out.", "These further numbers aren't settled. Another state at a charge of −1 isn't counted, since the whole cell rearranged. If it is counted, then by r²SCAN+rVV10's own states, at +1 and −1, (+1/−1) lies 0.15 eV below the conduction-band bottom.", "The remaining notes are on the crystal's structure and ground state.", "The crystal lies 35 meV per atom above another structure of this formula, a measured one (COD 9007590) in space group R-3m, whose strongest bonds, judged by their lengths, form layers."]}, "run_times": {"this_property": ["Our DFT code, r²SCAN single point, 2 runs (10 atoms): 9 s (36 k-points) and 16 s (120 k-points) on 4 vCPUs (AMD EPYC).", "Our DFT code, r²SCAN single point with band energies, 4 runs (10 atoms, 81 k-points): from 7 s (bands at 68 k-points) to 13 s (bands at 132 k-points) on 16 vCPUs (AMD EPYC), summing to 39 s.", "Our DFT code, r²SCAN single point with band energies, 3 runs (10 atoms): from 7 s (60 k-points, bands at 4 k-points) to 18 s (81 k-points, bands at 30 k-points) on 4 vCPUs (AMD EPYC), summing to 38 s.", "Our DFT code, HSE06 single point with band energies (10 atoms, 60 k-points, bands at 11 k-points): 5.7 min on 16 vCPUs (AMD EPYC).", "Our DFT code, r²SCAN DFPT permittivity and Born charges with their ground state (10 atoms, 30 k-points): 2.9 min on 16 vCPUs (AMD EPYC).", "Our DFT code, r²SCAN DFPT Γ-point phonons with their ground state (10 atoms, 30 k-points): 6.9 min on 16 vCPUs (AMD EPYC).", "pydefect, finite-size charge corrections, 11 runs: 2 s each on 4 vCPUs, summing to 22 s.", "Its runs, timed or not, include those on the perfect crystal, and any on an element, but not those behind its hull of competing phases."]}}